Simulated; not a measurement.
{"formula": "C18H28F6O6Zn", "space_group": "P-1", "property": "electric field gradients and quadrupole couplings", "method": {"name": "r²SCAN+rVV10", "program": "dft", "known_error": "In our tests on 74 crystals, 83 quadrupole couplings of various elements lay typically 10% from the measured ones, and within 25% four times in five, though small ones can be far off."}, "notes": ["The gradients are for atoms at rest. Vzz is the tensor's principal value of largest size. A coupling is the size of eQVzz/h, for the isotope's tabulated quadrupole moment Q (Stone, IAEA, INDC(NDS)-0833, 2021). A site's number counts its element's sites in the structure's order.", "Our tests had no ²H. Where water or a CH₃, NH₃ or NH₄ group turns, a measured coupling is an average, and can be far smaller.", "The remaining notes are on the crystal's structure and ground state.", "In a crystal of molecules, the gap in r²SCAN+rVV10 was typically 35 to 45% narrower than by G₀W₀ in our tests."], "caution": "Some of these results are doubtful; see the notes after them.", "values": {"sites": {"Zn": {"Vzz_1e21_V_per_m2": -4.29, "asymmetry": 0.78, "Vzz_axis": "at 32° to its shortest bond (to O)", "isotope": "67Zn", "quadrupole_coupling_size_MHz": 12.6, "highest_NQR_line_MHz": 3.47}, "H1": {"Vzz_1e21_V_per_m2": 2.8, "asymmetry": 0.03, "isotope": "2H", "quadrupole_coupling_size_MHz": 0.193, "highest_NQR_line_MHz": 0.146}, "H2": {"Vzz_1e21_V_per_m2": 2.82, "asymmetry": 0.03, "isotope": "2H", "quadrupole_coupling_size_MHz": 0.195, "highest_NQR_line_MHz": 0.148}, "H3": {"Vzz_1e21_V_per_m2": 2.76, "asymmetry": 0.09, "isotope": "2H", "quadrupole_coupling_size_MHz": 0.191, "highest_NQR_line_MHz": 0.147}, "H4": {"Vzz_1e21_V_per_m2": 2.97, "asymmetry": 0.13, "isotope": "2H", "quadrupole_coupling_size_MHz": 0.205, "highest_NQR_line_MHz": 0.161}, "H5": {"Vzz_1e21_V_per_m2": 2.82, "asymmetry": 0.03, "isotope": "2H", "quadrupole_coupling_size_MHz": 0.195, "highest_NQR_line_MHz": 0.147}, "H6": {"Vzz_1e21_V_per_m2": 2.71, "asymmetry": 0.09, "isotope": "2H", "quadrupole_coupling_size_MHz": 0.188, "highest_NQR_line_MHz": 0.145}, "H7": {"Vzz_1e21_V_per_m2": 2.81, "asymmetry": 0.03, "isotope": "2H", "quadrupole_coupling_size_MHz": 0.194, "highest_NQR_line_MHz": 0.147}, "H8": {"Vzz_1e21_V_per_m2": 2.8, "asymmetry": 0.03, "isotope": "2H", "quadrupole_coupling_size_MHz": 0.194, "highest_NQR_line_MHz": 0.147}, "H9": {"Vzz_1e21_V_per_m2": 2.77, "asymmetry": 0.03, "isotope": "2H", "quadrupole_coupling_size_MHz": 0.192, "highest_NQR_line_MHz": 0.145}, "H10": {"Vzz_1e21_V_per_m2": 2.84, "asymmetry": 0.04, "isotope": "2H", "quadrupole_coupling_size_MHz": 0.197, "highest_NQR_line_MHz": 0.149}, "H11": {"Vzz_1e21_V_per_m2": 2.83, "asymmetry": 0.03, "isotope": "2H", "quadrupole_coupling_size_MHz": 0.195, "highest_NQR_line_MHz": 0.148}, "H12": {"Vzz_1e21_V_per_m2": 2.76, "asymmetry": 0.08, "isotope": "2H", "quadrupole_coupling_size_MHz": 0.191, "highest_NQR_line_MHz": 0.147}, "H13": {"Vzz_1e21_V_per_m2": 2.83, "asymmetry": 0.03, "isotope": "2H", "quadrupole_coupling_size_MHz": 0.196, "highest_NQR_line_MHz": 0.148}, "H14": {"Vzz_1e21_V_per_m2": 3.45, "asymmetry": 0.17, "isotope": "2H", "quadrupole_coupling_size_MHz": 0.239, "highest_NQR_line_MHz": 0.189}, "C1": {"Vzz_1e21_V_per_m2": 2.74, "asymmetry": 0.99}, "C2": {"Vzz_1e21_V_per_m2": -0.56, "asymmetry": 0.84}, "C3": {"Vzz_1e21_V_per_m2": 0.93, "asymmetry": 0.24}, "C4": {"Vzz_1e21_V_per_m2": -4.4, "asymmetry": 0.04}, "C5": {"Vzz_1e21_V_per_m2": 4.8, "asymmetry": 0.46}, "C6": {"Vzz_1e21_V_per_m2": 4.38, "asymmetry": 0.07}, "C7": {"Vzz_1e21_V_per_m2": -0.43, "asymmetry": 0.52}, "C8": {"Vzz_1e21_V_per_m2": 0.67, "asymmetry": 0.13}, "C9": {"Vzz_1e21_V_per_m2": 0.7, "asymmetry": 0.37}, "O1": {"Vzz_1e21_V_per_m2": -14.4, "asymmetry": 0.33, "isotope": "17O", "quadrupole_coupling_size_MHz": 8.92, "highest_NQR_line_MHz": 2.62}, "O2": {"Vzz_1e21_V_per_m2": -12.2, "asymmetry": 0.86, "isotope": "17O", "quadrupole_coupling_size_MHz": 7.54, "highest_NQR_line_MHz": 2.04}, "O3": {"Vzz_1e21_V_per_m2": -17.9, "asymmetry": 0.74, "isotope": "17O", "quadrupole_coupling_size_MHz": 11.1, "highest_NQR_line_MHz": 3.05}, "F1": {"Vzz_1e21_V_per_m2": 27.0, "asymmetry": 0.04}, "F2": {"Vzz_1e21_V_per_m2": 27.2, "asymmetry": 0.04}, "F3": {"Vzz_1e21_V_per_m2": 27.1, "asymmetry": 0.03}}}, "structure": {"cell": {"a": 5.338, "b": 8.568, "c": 11.802, "alpha": 78.7, "beta": 82.22, "gamma": 88.67}, "sites": [["Zn", "1a", 0, 0, 0], ["H", "2i", 0.0658, 0.4357, 0.6705], ["H", "2i", 0.0376, 0.3129, 0.5682], ["H", "2i", 0.0885, 0.6438, 0.0428], ["H", "2i", 0.152, 0.9839, 0.6322], ["H", "2i", 0.2757, 0.4606, 0.5385], ["H", "2i", 0.2754, 0.6404, 0.9064], ["H", "2i", 0.3508, 0.9081, 0.3897], ["H", "2i", 0.3649, 0.7245, 0.4874], ["H", "2i", 0.3388, 0.7334, 0.2285], ["H", "2i", 0.4117, 0.4018, 0.7911], ["H", "2i", 0.3688, 0.5617, 0.3375], ["H", "2i", 0.4186, 0.6081, 0.0373], ["H", "2i", 0.4066, 0.1295, 0.5195], ["H", "2i", 0.4836, 0.8674, 0.9449], ["C", "2i", 0.084, 0.1024, 0.2115], ["C", "2i", 0.0939, 0.0015, 0.7199], ["C", "2i", 0.1712, 0.373, 0.6074], ["C", "2i", 0.1829, 0.2345, 0.2647], ["C", "2i", 0.2001, 0.1316, 0.7563], ["C", "2i", 0.2724, 0.6734, 0.9915], ["C", "2i", 0.3593, 0.2554, 0.6658], ["C", "2i", 0.4791, 0.8179, 0.4278], ["C", "2i", 0.4738, 0.6545, 0.2733], ["O", "2i", 0.1607, 0.1554, 0.8588], ["O", "2i", 0.1856, 0.1067, 0.1069], ["O", "2i", 0.3091, 0.8406, 0.9795], ["F", "2i", 0.0698, 0.239, 0.3729], ["F", "2i", 0.15, 0.3779, 0.1979], ["F", "2i", 0.4328, 0.2178, 0.2704]], "relaxed_in": "r²SCAN+rVV10", "starting_structure": "a measured one from the Crystallography Open Database"}, "ground_state": {"method": "r²SCAN+rVV10", "program": "dft", "energy_above_hull_meV_per_atom": 205, "magnetic_order": "none"}, "notes_on_the_results": {"notes": ["Where the asymmetry is near 1, Vzz's sign and axis say little.", "The remaining notes are on the crystal's structure and ground state.", "Its volume ends 6% smaller than in the measured structure from which it began. The calculation leaves out thermal and zero-point expansion."]}, "run_times": {"this_property": ["r²SCAN+rVV10 single point with electric field gradients (59 atoms, 84 k-points): 29 s on 16 vCPUs (Intel Xeon)."]}}